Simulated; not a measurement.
{"formula": "TbMnO3", "space_group": "Pnma", "property": "the electronic and static permittivities, Born charges and optical vibrations at Γ", "method": {"name": "the dielectric response, starting from the crystal as relaxed in r²SCAN", "program": "our DFT code", "run_in": "r²SCAN, with HSE06's ε∞", "as_run": ["Our DFT code calculated the vibrations at Γ and the Born charges in r²SCAN, from the forces and the Berry phases with atoms moved, for the relaxed crystal, in its magnetic order. Perturbation theory here doesn't take that functional with spin, so the electronic permittivity is HSE06's, on the same structure. In our tests HSE06's electronic permittivity was 5% below the measured one in MnO, and 7 to 25% below PBEsol+U's in four oxides."], "by_quantity": ["birefringence: HSE06, on the structure from r²SCAN, of the electrons alone, at long wavelengths; in size", "electronic permittivity: HSE06, on the structure from r²SCAN", "refractive index: HSE06, on the structure from r²SCAN, of the electrons alone, at long wavelengths"], "in_general": "Perturbation theory gives the electronic permittivity and, except in most magnets, the Born charges. Where it can't take the ground state's functional, another stands in. Harmonic vibrations give the ions' part. Against measurements, r²SCAN's electronic permittivity was typically 5% off (HSE06's 2%), at worst 31% high or 66% low, and the top frequency 3%. Across 120 crystals, r²SCAN's static permittivity was typically 4% off below 20, and 21% above. Our DFT code gives the electrons' response and force constants. A repeat uses VASP. Our own scripts take slopes where runs give only forces or Berry phases, impose symmetry and sum rules, find the modes, and apply Gonze and Lee's formulas.", "caveats": ["Our PAW files hold the 4f electrons of Tb in the core, as those of a trivalent ion, so its 4f moments and levels are left out unless a method treats that shell by name."]}, "notes": ["Our DFT code calculated the vibrations at Γ and the Born charges in r²SCAN, from the forces and the Berry phases with atoms moved, for the relaxed crystal, in its magnetic order. Perturbation theory here doesn't take that functional with spin, so the electronic permittivity is HSE06's, on the same structure. In our tests HSE06's electronic permittivity was 5% below the measured one in MnO, and 7 to 25% below PBEsol+U's in four oxides."], "structure": {"cell": {"a": 5.836, "b": 7.371, "c": 5.272}, "sites": [["Tb", "4c", 0.084, 0.25, 0.4814], ["Mn", "4a", 0, 0, 0], ["O", "4c", 0.4662, 0.25, 0.6093], ["O", "8d", 0.1749, 0.5526, 0.7031]], "relaxed_in": "r²SCAN", "starting_structure": "a measured one from the Crystallography Open Database"}, "values": {"electronic_permittivity": "4.92 (in HSE06, on the structure from r²SCAN)", "static_permittivity": 17.3, "refractive_index": "2.218 (in HSE06, on the structure from r²SCAN)", "birefringence": "0.089 (in HSE06, on the structure from r²SCAN)", "lowest_optical_vibration_at_Γ_in_cm⁻¹": "84 (in r²SCAN)", "highest_vibration_at_Γ_without_the_longitudinal_shift_in_cm⁻¹": "649 (in r²SCAN)", "highest_vibration_at_Γ_with_the_longitudinal_shift_in_cm⁻¹": 730}, "notes_on_the_results": {"notes": ["Electronic permittivity ε∞, with the ions held: 4.81 along a, 4.77 along b and 5.17 along c, with a mean of 4.92. Well below the gap and above the vibrations, the mean gives a refractive index of 2.218, and the birefringence is 0.089.", "Born charges in e, as means over directions: Tb +3.87 (principal values +3.59, +3.73 and +4.28), Mn +3.44 (principal values +2.59, +3.74 and +3.98), O1 −2.40 (principal values −3.36, −2.05 and −1.78), O2 −2.45 (principal values −3.24, −2.13 and −1.99).", "Static permittivity, with the ions free and the cell held: 14.9 along a, 16.2 along b and 20.8 along c, with a mean of 17.3. Of the 12.4 that the ions add to the mean, 1.77 comes from the vibration at 257 cm⁻¹ (kinetic energy 47% O and 45% Mn), 1.67 from that at 225 cm⁻¹ (70% Mn, 17% O and 13% Tb) and 1.58 from that at 372 cm⁻¹ (72% O and 27% Mn). The lowest vibration that adds 0.1 or more is at 119 cm⁻¹ (76% Tb and 20% Mn), and adds 0.10. The polar vibrations' mean frequency, weighted by what each adds and taken over inverse squares, is 244 cm⁻¹.", "Optical vibrations at Γ, without the longitudinal shift, run from 84 to 649 cm⁻¹, and number 57. The lowest one's kinetic energy is 84% Tb and 13% Mn, and the highest one's 98% O. With the field that a long polar wave brings, the highest frequency in any direction is 730 cm⁻¹, and that vibration's kinetic energy is 79% O and 20% Mn.", "For comparison, the crystal was relaxed again and calculated wholly in PBEsol, with a U of 3.9 eV on Mn. Its volume there is the same. That gives a mean electronic permittivity of 6.25 and a static one of 18.1, with the lowest vibration at 85 cm⁻¹."]}, "run_times": {"this_calculation": ["Our DFT code, r²SCAN finite-difference Γ-point phonons with their ground state (20 atoms, 96 k-points, spin-polarised): 20 min on 16 vCPUs (Intel Xeon).", "Our DFT code, r²SCAN single point with Berry-phase polarisation, 18 runs (20 atoms, 245 k-points, spin-polarised): 61 s to 6.6 min each on 16 vCPUs, summing to 54 min.", "Our DFT code, HSE06 single point (20 atoms, 36 k-points, spin-polarised): 2.5 min on 16 vCPUs (AMD EPYC).", "Our DFT code, HSE06 DFPT permittivity and Born charges with their ground state (20 atoms, 36 k-points, spin-polarised): 14 min on 32 vCPUs (AMD EPYC).", "Our DFT code, PBEsol+U single point, 4 runs (20 atoms, spin-polarised): from 14 s (24 k-points, light settings) to 38 s (54 k-points) on 4 vCPUs (Intel Xeon), summing to 1.8 min.", "Our DFT code, PBEsol+U single point (20 atoms, 160 k-points, spin-polarised): 20 s on 16 vCPUs (Intel Xeon).", "Our DFT code, PBEsol+U search for the lowest filling of the orbitals, 2 runs (20 atoms, 18 k-points, spin-polarised, light settings): 10 to 28 s each on 4 vCPUs (Intel Xeon).", "Our DFT code, PBEsol+U relaxation (20 atoms, 54 k-points, spin-polarised, 6 steps): 55 s on 16 vCPUs (Intel Xeon).", "Our DFT code, PBEsol+U single point with band energies, 3 runs (20 atoms, 160 k-points, spin-polarised): from 14 s (bands at 23 k-points) to 27 s (bands at 97 k-points) on 16 vCPUs, summing to 67 s.", "Our DFT code, PBEsol+U DFPT Γ-point phonons, permittivity and Born charges with their ground state (20 atoms, 72 k-points, 288-point k-mesh for the field's response in a reduced basis, spin-polarised): 20 min on 16 vCPUs (AMD EPYC).", "Together these used 34 vCPU-hours."]}}